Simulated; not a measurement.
{"material": "amorphous Si₆₃Al₃₇ oxide", "family": "silicate glasses and oxynitrides", "design": {"base": "Al", "second": "Si", "second_percent": 63, "third": null, "third_percent": 0, "fourth": null, "fourth_percent": 0, "nitrogen": 0}, "nominal_atomic_percent": {"Al": 13.14, "O": 64.48, "Si": 22.38}, "method": "One cell of this glass, which learned potentials quenched from the melt and DFT then relaxed. One cell's values scatter about the glass's. Springs kept the hot anions from pairing. So fast a quench leaves more disorder than a real glass has, and the composition may really crystallise or unmix. VASP then calculated the cells in r²SCAN+rVV10 at one k-point, without spin. A cell counts as relaxed if no force is over 0.15 eV/Å. A learned potential proposes how the ions follow a strain or a field, and directions in which it slides are pinned. That can leave one cell's modulus a fifth too high. The moduli are Voigt's averages, an upper bound. Neighbours are counted within 1.32 times the cation's usual distance to its three nearest anions, and their means are over the cations. The mean bond length averages each kind of bond's median. The formation energy is from the elements' crystals and molecules, whose runs had their own cutoff and k-meshes, with no correction. The electrons' responses are plain r²SCAN's. The spectrum is of independent electrons on a finer mesh, with the empty bands raised by HSE06's shift. Tauc's line is fitted where α is 30,000 to 200,000 per cm, and no gap is given where it ends well below the cells' lowest transitions. The index is at 633 nm, from ε∞ in a finite field, with that spectrum's dispersion.", "check_against_measurements": {"summary": "Against measurements on dense films and bulk glasses of oxides and oxynitrides, this method's mean error, and its root-mean-square error in a change, were: density 1% low and 5% (45 cases); Young's modulus 18% low and 21% (29 cases); index 1% high and 3% (34 cases); dielectric constant κ 3% low and 37% (76 cases); Tauc gap 13% low and 23% (31 cases, and 1 with no value). Over amorphous materials of all sorts, they were 1% high and 2% for 50 bond lengths, and 1% high and 13% for 53 coordination numbers. No formation energy or thermal conductivity was compared.", "properties": {"density": {"bar": "met", "least_change_taken_as_resolved": "12%"}, "Young's modulus": {"bar": "missed, with an error in a change of 21% (23% among films), against a bar of 11% and 64% for predicting no change", "least_change_taken_as_resolved": "26%"}, "refractive index": {"bar": "missed, with an error in a change of 4.1% among films, against a bar of 3.5% and 19% for predicting no change", "least_change_taken_as_resolved": "7%"}, "dielectric constant κ": {"bar": "missed, with an error in a change of 37% (45% among films), against a bar of 15% and 90% for predicting no change", "least_change_taken_as_resolved": "57%"}, "Tauc gap": {"bar": "missed, with an error in a change of 23%, against a bar of 9% and 39% for predicting no change", "least_change_taken_as_resolved": "26%"}, "mean bond length": {"bar": "missed, with an error in a change of 2.7% among films, against a bar of 2% and 22% for predicting no change", "least_change_taken_as_resolved": "4%"}, "mean coordination number": {"bar": "missed, with an error in a change of 13% (15% among films), against a bar of 10% and 69% for predicting no change", "least_change_taken_as_resolved": "17%"}}}, "atoms_in_the_cell": {"Al": 14, "O": 67, "Si": 23}, "density_g_per_cm3": 2.297, "youngs_modulus_gpa": 80.498, "mean_coordination": 4.108, "mean_bond_length_angstrom": 1.688, "formation_energy_ev_per_atom": -3.015, "static_dielectric_constant": 4.563, "refractive_index": 1.486, "tauc_gap_ev": 6.591, "bulk_modulus_gpa": 49.379, "shear_modulus_gpa": 32.768, "electronic_dielectric_constant": 2.184, "hse06_gap_between_levels_at_gamma_ev": 5.692, "failures": [], "structure_from_the_learned_potential": {"cubic_cell_side_angstrom": 11.514, "positions_angstrom": {"Al": [[11.191, 1.152, 9.43], [3.178, 9.24, 6.462], [8.835, 5.592, 6.454], [6.005, 10.248, 6.795], [1.312, 5.69, 4.651], [5.915, 5.003, 7.796], [3.826, 0.948, 5.995], [10.465, 3.841, 4.026], [6.787, 7.727, 5.726], [4.096, 2.546, 8.833], [7.26, 0.668, 5.506], [3.92, 8.178, 1.56], [3.044, 11.12, 8.437], [6.501, 2.713, 9.974]], "O": [[6.689, 3.874, 11.211], [10.451, 7.569, 10.434], [6.428, 9.394, 5.018], [10.893, 9.744, 8.921], [6.107, 10.861, 10.962], [7.601, 1.752, 2.234], [9.75, 0.185, 1.935], [6.159, 3.97, 2.301], [1.073, 0.209, 8.682], [5.39, 6.83, 5.312], [10.094, 5.339, 3.255], [2.694, 3.39, 9.202], [6.13, 6.248, 1.04], [6.573, 8.6, 7.325], [3.164, 7.539, 6.631], [8.068, 1.95, 6.594], [7.512, 11.251, 7.167], [0.774, 10.995, 1.424], [8.362, 0.344, 4.246], [6.899, 2.732, 4.588], [11.349, 7.527, 7.942], [0.944, 5.199, 8.463], [8.777, 8.159, 8.577], [3.82, 9.308, 4.753], [5.614, 3.493, 8.648], [2.524, 11.19, 5.887], [0.122, 2.797, 9.311], [5.524, 0.344, 5.703], [9.876, 0.758, 8.279], [9.765, 7.242, 1.416], [9.914, 5.384, 7.74], [10.27, 9.66, 0.463], [8.317, 7.019, 5.751], [4.384, 10.177, 7.448], [0.964, 6.8, 3.342], [5.322, 8.105, 2.796], [7.271, 4.518, 6.663], [9.899, 2.371, 3.378], [7.608, 1.636, 9.231], [9.244, 4.075, 5.374], [0.664, 7.838, 0.851], [3.55, 11.092, 10.078], [6.566, 8.509, 9.939], [10.823, 0.585, 11.028], [0.205, 5.944, 5.935], [5.281, 10.618, 2.913], [4.404, 5.234, 7.081], [0.746, 3.843, 4.424], [7.802, 6.96, 2.943], [2.018, 9.649, 7.883], [3.74, 1.19, 7.764], [5.054, 1.706, 3.11], [7.078, 8.751, 0.977], [2.974, 6.756, 1.545], [2.877, 0.101, 2.939], [8.396, 4.993, 1.319], [6.822, 6.291, 8.519], [2.415, 9.036, 2.294], [4.327, 0.569, 0.891], [0.605, 1.338, 5.113], [0.836, 10.418, 3.983], [3.002, 5.588, 4.882], [4.606, 8.87, 0.189], [3.047, 2.303, 5.208], [0.032, 10.576, 6.442], [1.246, 3.139, 6.942], [5.027, 1.708, 10.22]], "Si": [[10.651, 8.104, 0.412], [8.346, 0.955, 8.008], [10.774, 11.169, 0.79], [10.334, 8.215, 8.967], [1.251, 3.61, 8.529], [4.393, 0.386, 2.463], [0.533, 10.344, 7.973], [11.412, 5.964, 7.506], [4.732, 0.234, 10.891], [3.965, 6.311, 5.959], [0.97, 11.299, 5.339], [8.969, 1.138, 2.959], [6.828, 4.74, 1.017], [6.676, 7.502, 1.93], [6.422, 2.553, 2.984], [1.614, 7.425, 2.064], [7.206, 7.833, 8.642], [1.495, 2.689, 5.429], [5.171, 9.383, 3.964], [7.86, 3.332, 5.756], [6.1, 9.261, 11.261], [1.706, 10.534, 2.63], [9.092, 6.095, 2.295]]}}, "structure_relaxed_by_dft": {"cubic_cell_side_angstrom": 11.486, "positions_angstrom": {"Al": [[11.171, 1.157, 9.396], [3.167, 9.214, 6.442], [8.828, 5.567, 6.442], [5.989, 10.214, 6.767], [1.308, 5.66, 4.632], [5.906, 4.989, 7.783], [3.821, 0.938, 5.974], [10.443, 3.831, 4.02], [6.78, 7.703, 5.693], [4.1, 2.534, 8.813], [7.24, 0.666, 5.486], [3.909, 8.146, 1.543], [3.039, 11.088, 8.407], [6.495, 2.707, 9.96]], "O": [[6.672, 3.864, 11.198], [10.419, 7.529, 10.403], [6.424, 9.365, 4.991], [10.881, 9.723, 8.93], [6.099, 10.857, 10.94], [7.552, 1.755, 2.223], [9.715, 0.196, 1.91], [6.127, 3.988, 2.32], [1.082, 0.221, 8.651], [5.38, 6.806, 5.29], [10.071, 5.342, 3.28], [2.688, 3.363, 9.18], [6.122, 6.252, 1.028], [6.556, 8.569, 7.291], [3.137, 7.511, 6.588], [8.058, 1.935, 6.585], [7.487, 11.216, 7.153], [0.763, 10.958, 1.417], [8.337, 0.334, 4.227], [6.883, 2.714, 4.591], [11.327, 7.519, 7.913], [0.966, 5.199, 8.439], [8.761, 8.155, 8.535], [3.815, 9.289, 4.741], [5.613, 3.481, 8.629], [2.516, 11.154, 5.878], [0.103, 2.81, 9.28], [5.51, 0.331, 5.683], [9.867, 0.748, 8.244], [9.724, 7.228, 1.413], [9.895, 5.375, 7.743], [10.232, 9.635, 0.446], [8.305, 6.988, 5.733], [4.374, 10.147, 7.426], [0.963, 6.79, 3.347], [5.305, 8.093, 2.778], [7.258, 4.507, 6.656], [9.85, 2.378, 3.365], [7.597, 1.622, 9.217], [9.238, 4.057, 5.377], [0.652, 7.825, 0.854], [3.536, 11.064, 10.049], [6.569, 8.51, 9.912], [10.809, 0.588, 10.986], [0.199, 5.912, 5.918], [5.267, 10.605, 2.898], [4.392, 5.217, 7.072], [0.748, 3.828, 4.405], [7.775, 6.959, 2.958], [2.012, 9.618, 7.864], [3.741, 1.186, 7.738], [5.017, 1.719, 3.123], [7.082, 8.752, 0.98], [2.966, 6.726, 1.535], [2.855, 0.104, 2.944], [8.373, 4.977, 1.355], [6.811, 6.273, 8.512], [2.415, 9.01, 2.282], [4.3, 0.583, 0.892], [0.597, 1.328, 5.093], [0.828, 10.365, 3.977], [2.996, 5.537, 4.866], [4.606, 8.858, 0.189], [3.045, 2.29, 5.188], [0.018, 10.543, 6.432], [1.237, 3.129, 6.92], [5.018, 1.709, 10.193]], "Si": [[10.614, 8.08, 0.407], [8.331, 0.94, 7.991], [10.741, 11.142, 0.775], [10.311, 8.198, 8.945], [1.251, 3.603, 8.504], [4.367, 0.4, 2.462], [0.532, 10.317, 7.96], [11.393, 5.953, 7.491], [4.711, 0.24, 10.869], [3.954, 6.28, 5.933], [0.959, 11.258, 5.326], [8.929, 1.139, 2.938], [6.807, 4.738, 1.029], [6.667, 7.5, 1.924], [6.384, 2.562, 2.988], [1.608, 7.4, 2.057], [7.191, 7.82, 8.615], [1.495, 2.677, 5.408], [5.161, 9.368, 3.943], [7.848, 3.319, 5.752], [6.099, 9.256, 11.237], [1.696, 10.501, 2.623], [9.07, 6.092, 2.315]]}}, "run_times": ["melt and quench on the learned potential PET-MAD-S 1.6 (with VASP's single points, to correct its pressure), 5 runs (96 to 104 atoms): 5,794 to 7,646 s each on 4 vCPUs (AMD EPYC).", "r²SCAN+rVV10 relaxation in VASP, 6 runs (96 to 104 atoms): 206 to 444 s each on 16 vCPUs (AMD EPYC, Intel Xeon).", "r²SCAN response to a field in VASP, 4 runs (96 to 104 atoms): 847 to 1,836 s each on 16 vCPUs (AMD EPYC, Intel Xeon).", "r²SCAN+rVV10 force constants in VASP, 4 runs (96 to 104 atoms): 423 to 668 s each on 16 vCPUs (AMD EPYC, Intel Xeon).", "r²SCAN+rVV10 elastic constants in VASP, 6 runs (96 to 104 atoms): 647 to 1,533 s each on 16 vCPUs (AMD EPYC, Intel Xeon).", "HSE06 levels in VASP, 4 runs (96 to 104 atoms): 106 to 157 s each on 16 vCPUs (AMD EPYC, Intel Xeon).", "r²SCAN optical spectrum in VASP, 4 runs (96 to 104 atoms): 312 to 807 s each on 16 vCPUs (AMD EPYC, Intel Xeon).", "r²SCAN response to a field in VASP (again, by damped steps, as the Born charges had missed their sum rule), 2 runs (96 to 101 atoms): 926 to 1,454 s each on 16 vCPUs (AMD EPYC, Intel Xeon).", "melt and quench on the learned potential PET-MAD-S 1.6 (101 atoms): 3,654 s on 4 vCPUs (Intel Xeon)."]}